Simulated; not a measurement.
{"material": "HfB₂ on CdTe(110)", "family": "semiconductors under one contact", "design": {"semiconductor": "CdTe", "face": "(110)", "contact": "HfB2"}, "name": "HfB₂ on CdTe(110)", "semiconductor": "CdTe", "semiconductor_face": "(110)", "contact": "HfB2", "contact_structure": "AlB₂ type", "contact_space_group": "P6/mmm", "spin": "none, so any magnetic order is left out", "terminating_element": null, "segregated_element": null, "method": "Periodic cells of alternating semiconductor and contact, each with two interfaces and its own orientation of the contact, which takes the strain. The learned potential PET-MAD chose each cell's endings and arrangement. Our DFT code then relaxed all but the semiconductor's middle in r²SCAN (PAW, 480 eV). A barrier joins r²SCAN's Fermi level to the bulk's HSE06 band edges through the electrostatic potential in that middle, with spin–orbit coupling in the valence edge. It and the interface energy are means of the cell's two interfaces. The interface energy is against the bulk semiconductor and the strained contact, whose strain energy is the learned potential's, at the chemical potentials given, and against the pure element for any added atoms. A relaxation has settled once its forces are under 0.12 eV/Å and the next step promises under 0.03 eV, or once they are under 0.35 eV/Å and two steps have gained under 0.03 eV.", "check_against_measurements": {"summary": "The calculated electron barriers were compared with 84 published values, for cleanly laid metals and a few silicides on 16 semiconductors, and their difference between two semiconductors under one contact was 0.42 eV off (root mean square), or 0.38 eV without two partly finished cases. Diamond, SiC, GaN and ZnO were then set aside, as their barriers had been 0.6 to 1.2 eV off in separate checks of changing the contact, and on the other eleven it was 0.30 eV off, against 0.58 eV for predicting none, with barriers that were 0.16 eV too low on average, and nearly 0.4 eV on ZnS, ZnTe and CdTe. The difference between two contacts on one III–V crystal was worse than predicting none, and so was that between two nitrides or other such compounds on Si or Ge. On Ge, counting a later comparison, six of the seven contacts that were calculated under 0.35 eV measure 0.49 to 0.60. The ordered alloys, InAs, GaSb, AlSb, AlP, BP, BAs, BeTe, CdSe, the polar faces of CdS, compound contacts on any of these but Si and Ge, hole barriers, interface energies and the effect of changing the face are unchecked.", "properties": {"electron barrier": {"bar": "missed, with an error in a change of 0.42 eV, against a bar of 0.40 and 1.50 for predicting no change, once two partly finished cases are counted", "least_change_taken_as_resolved": "0.45 eV"}}, "failed": {"a barrier's change between two contacts on one III–V crystal": "an error in a change of 0.22 eV, against a bar of 0.40 and 0.17 for predicting no change", "a barrier's change between two nitrides or other such compounds on Si or Ge": "an error in a change of 0.36 eV, against a bar of 0.40 and 0.26 for predicting no change"}}, "notes": ["every interface is clean and at 0 K; the search lets the outer 3 to 4 Å of each crystal mix, which for a reactive metal can take up most or all of the contact, as that may be only 11 Å thick", "the search is short and can miss the lowest arrangement, and the barriers have no image lowering or band bending", "the k-mesh is shifted to leave out the zone's centre, so states at a band's very edge aren't sampled; a negative barrier means that the Fermi level lies in the band, and its size is rough", "VASP supplied the band edges' small steps from the k-mesh to the true extrema, and the spin–orbit shift"], "caution": "Some of these results are doubtful; see the notes after them.", "electron_barrier_eV": -0.16, "hole_barrier_eV": 1.4, "hse06_band_gap_eV": 1.24, "interface_energy_J_per_m2": 1.86, "values_are": "means over the cells", "cells_without_a_result": 0, "barrier_standard_error_eV": 0.14, "barrier_standard_error_is": "from these cells' scatter", "chemical_potentials_against_the_elements_eV": {"Cd": -0.57, "Te": -0.57, "Hf": -1.6, "B": -0.8}, "cells": [{"contact_face": "(10-10)", "contact_strains_percent": [4.6, -0.0], "area_angstrom2": 91.3, "formula": "B80Cd32Hf48Te35", "electron_barrier_eV": 0.12, "hole_barrier_eV": 1.12, "interface_energy_J_per_m2": 1.89, "rough_electron_barriers_at_the_semiconductors_upper_and_lower_faces_from_the_field_in_its_middle_eV": [0.19, 0.05], "k_mesh": [4, 2, 1], "largest_force_eV_per_angstrom": 0.051, "relaxation_settled": true, "thickest_mixed_layer_angstrom": 0.0, "contact_atoms": 128, "contact_atoms_over_3.6_angstrom_from_the_semiconductors": 100, "structure_from_the_learned_potential": {"lattice_angstrom": [[0.0, 6.561, 0.0], [-13.917, 0.0, 0.0], [5.076, 1.662, 41.526]], "species": ["Hf", "Hf", "Hf", "Hf", "Hf", "Hf", "Hf", "Hf", "B", "B", "B", "B", "B", "B", "B", "B", "B", "B", "B", "B", "B", "B", "B", "B", "Hf", "Hf", "Hf", "Hf", "Hf", "Hf", "Hf", "Hf", "Te", "Cd", "Te", "Te", "Cd", "Cd", "Te", "Te", "Te", "Cd", "Te", "Cd", "Cd", "Te", "Te", "Te", "Cd", "Cd", "Cd", "Te", "Te", "Te", "Cd", "Cd", "Cd", "Te", "Te", "Te", "Cd", "Cd", "Cd", "Te", "Te", "Te", "Cd", "Cd", "Cd", "Te", "Te", "Te", "Cd", "Cd", "Cd", "Te", "Te", "Te", "Cd", "Cd", "Cd", "Te", "Te", "Te", "Cd", "Cd", "Cd", "Cd", "Te", "Cd", "Cd", "Te", "Te", "Te", "Cd", "Te", "Cd", "Te", "Te", "Hf", "Hf", "Hf", "Hf", "Hf", "Hf", "Hf", "Hf", "B", "B", "B", "B", "B", "B", "B", "B", "B", "B", "B", "B", "B", "B", "B", "B", "Hf", "Hf", "Hf", "Hf", "Hf", "Hf", "Hf", "Hf", "B", "B", "B", "B", "B", "B", "B", "B", "B", "B", "B", "B", "B", "B", "B", "B", "Hf", "Hf", "Hf", "Hf", "Hf", "Hf", "Hf", "Hf", "B", "B", "B", "B", "B", "B", "B", "B", "B", "B", "B", "B", "B", "B", "B", "B", "Hf", "Hf", "Hf", "Hf", "Hf", "Hf", "Hf", "Hf", "B", "B", "B", "B", "B", "B", "B", "B", "B", "B", "B", "B", "B", "B", "B", "B"], "cartesian_positions_angstrom": [[-12.73, 5.479, -16.72], [-9.273, 5.48, -16.703], [-2.291, 5.478, -16.691], [-9.268, 2.196, -16.682], [-5.786, 5.476, -16.668], [-12.729, 2.196, -16.679], [-2.284, 2.195, -16.663], [-5.789, 2.194, -16.655], [-14.441, 3.832, -15.804], [-14.44, 0.561, -15.8], [-11.011, 3.839, -15.794], [-7.542, 0.555, -15.779], [-7.545, 3.835, -15.78], [-11.007, 0.557, -15.788], [-4.032, 3.839, -15.751], [-4.033, 0.552, -15.744], [-14.439, 5.475, -15.002], [-11.016, 5.476, -14.981], [-4.037, 2.192, -14.902], [-7.573, 5.475, -14.896], [-10.994, 2.196, -14.903], [-7.522, 2.189, -14.889], [-14.454, 2.195, -14.886], [-4.019, 5.474, -14.834], [-2.222, 3.89, -14.035], [-2.211, 0.5, -14.027], [-9.304, 3.856, -14.017], [-9.292, 0.558, -14.005], [-5.822, 3.886, -13.994], [-5.83, 0.487, -13.981], [-12.743, 3.899, -13.976], [-12.732, 0.499, -13.961], [-4.0, 2.199, -12.425], [-11.039, 2.27, -11.94], [-10.58, 5.523, -11.874], [-0.623, 5.468, -11.939], [-14.191, 2.221, -11.855], [-7.963, 2.504, -11.739], [-6.262, 5.426, -11.564], [-11.671, 1.661, -9.196], [-2.267, 1.699, -9.431], [-4.691, 0.039, -9.384], [-7.053, 1.708, -9.188], [-9.356, 0.008, -9.185], [-0.058, -0.037, -9.107], [-0.04, 4.842, -6.91], [-9.28, 4.903, -6.941], [-4.597, 4.972, -7.038], [-11.588, 3.31, -6.893], [-6.911, 3.356, -6.892], [-2.369, 3.196, -7.002], [-11.598, 1.64, -4.639], [-6.959, 1.64, -4.639], [-2.32, 1.64, -4.639], [-9.278, 0.0, -4.639], [-4.639, 0.0, -4.639], [0.0, 0.0, -4.639], [-9.278, 4.92, -2.32], [-4.639, 4.92, -2.32], [0.0, 4.92, -2.32], [-6.959, 3.28, -2.32], [-2.32, 3.28, -2.32], [-11.598, 3.28, -2.32], [-6.959, 1.64, 0.0], [-2.32, 1.64, 0.0], [-11.598, 1.64, 0.0], [-4.639, 0.0, 0.0], [0.0, 0.0, 0.0], [-9.278, 0.0, 0.0], [-4.639, 4.92, 2.32], [0.0, 4.92, 2.32], [-9.278, 4.92, 2.32], [-2.32, 3.28, 2.32], [-11.598, 3.28, 2.32], [-6.959, 3.28, 2.32], [-2.32, 1.64, 4.639], [-11.598, 1.64, 4.639], [-6.959, 1.64, 4.639], [0.0, 0.0, 4.639], [-9.278, 0.0, 4.639], [-4.639, 0.0, 4.639], [0.037, 4.907, 6.944], [-9.279, 4.942, 7.002], [-4.674, 4.892, 6.935], [-11.566, 3.277, 6.955], [-6.984, 3.238, 6.966], [-2.32, 3.356, 6.89], [-13.819, 0.092, 9.122], [-2.305, 1.624, 9.122], [-9.257, 0.088, 9.256], [-4.682, -0.013, 9.201], [-6.934, 1.666, 9.296], [-11.572, 1.801, 9.415], [-3.483, 5.441, 11.618], [-1.982, 2.416, 11.793], [-13.143, 5.551, 11.944], [-12.872, 2.295, 11.956], [-9.242, 5.512, 12.0], [-6.029, 2.211, 12.406], [-11.152, 0.534, 13.976], [-11.146, 3.923, 13.989], [-4.13, 0.52, 13.986], [-4.144, 3.901, 14.0], [-0.674, 0.576, 14.016], [-0.658, 3.892, 14.03], [-7.739, 3.908, 14.048], [-7.745, 0.534, 14.049], [-9.427, 2.224, 14.84], [-5.929, 5.498, 14.844], [-2.438, 2.218, 14.906], [-12.881, 2.223, 14.929], [-2.386, 5.5, 14.926], [-5.913, 2.218, 14.917], [-12.867, 5.504, 15.011], [-9.441, 5.5, 15.034], [-5.92, 0.575, 15.761], [-5.923, 3.863, 15.767], [-12.874, 0.581, 15.808], [-2.417, 3.86, 15.794], [-2.419, 0.579, 15.796], [-12.872, 3.864, 15.814], [-9.441, 0.583, 15.812], [-9.439, 3.857, 15.818], [-7.678, 2.22, 16.67], [-4.171, 2.218, 16.672], [-11.149, 2.221, 16.692], [-4.174, 5.501, 16.681], [-0.696, 2.221, 16.697], [-7.668, 5.501, 16.7], [-0.691, 5.504, 16.724], [-11.152, 5.503, 16.732], [-12.878, 0.594, 17.641], [-9.412, 0.595, 17.63], [-5.919, 0.585, 17.595], [-2.435, 0.584, 17.621], [-12.877, 3.852, 17.642], [-9.411, 3.848, 17.631], [-5.92, 3.856, 17.596], [-2.435, 3.858, 17.621], [-12.88, 5.5, 18.541], [-9.405, 5.5, 18.525], [-5.918, 5.499, 18.503], [-2.439, 5.499, 18.521], [-12.879, 2.22, 18.538], [-9.407, 2.219, 18.528], [-5.92, 2.218, 18.5], [-2.438, 2.219, 18.52], [-11.145, 3.859, 19.432], [-7.662, 3.859, 19.404], [-4.181, 3.86, 19.405], [-0.703, 3.859, 19.428], [-11.145, 0.582, 19.431], [-7.661, 0.581, 19.403], [-4.181, 0.58, 19.404], [-0.703, 0.581, 19.427], [-12.882, 5.5, 20.334], [-9.401, 5.5, 20.316], [-5.919, 5.5, 20.3], [-2.442, 5.5, 20.318], [-12.881, 2.22, 20.335], [-9.402, 2.22, 20.319], [-5.919, 2.22, 20.299], [-2.442, 2.22, 20.318], [-12.881, 3.858, 21.242], [-9.398, 3.858, 21.22], [-5.919, 3.858, 21.207], [-2.442, 3.858, 21.226], [-12.881, 0.579, 21.242], [-9.399, 0.579, 21.222], [-5.919, 0.578, 21.208], [-2.442, 0.578, 21.225], [-11.141, 2.22, 22.132], [-7.658, 2.221, 22.105], [-4.184, 2.22, 22.112], [-0.705, 2.219, 22.134], [-11.141, 5.499, 22.131], [-7.658, 5.499, 22.104], [-4.184, 5.499, 22.112], [-0.705, 5.5, 22.134], [-12.881, 3.858, 23.041], [-9.393, 3.859, 23.012], [-5.923, 3.859, 23.005], [-2.445, 3.858, 23.024], [-12.882, 0.578, 23.04], [-9.395, 0.578, 23.013], [-5.921, 0.579, 23.003], [-2.445, 0.578, 23.023], [-12.88, 2.223, 23.946], [-9.388, 2.23, 23.907], [-5.924, 2.228, 23.904], [-2.448, 2.219, 23.922], [-12.879, 5.492, 23.944], [-9.388, 5.487, 23.906], [-5.925, 5.489, 23.903], [-2.448, 5.496, 23.922]]}, "structure_relaxed_in_r2scan": {"lattice_angstrom": [[0.0, 6.561, 0.0], [-13.917, 0.0, 0.0], [5.033, 1.674, 41.654]], "species": ["Hf", "Hf", "Hf", "Hf", "Hf", "Hf", "Hf", "Hf", "B", "B", "B", "B", "B", "B", "B", "B", "B", "B", "B", "B", "B", "B", "B", "B", "Hf", "Hf", "Hf", "Hf", "Hf", "Hf", "Hf", "Hf", "Te", "Cd", "Te", "Te", "Cd", "Cd", "Te", "Te", "Te", "Cd", "Te", "Cd", "Cd", "Te", "Te", "Te", "Cd", "Cd", "Cd", "Te", "Te", "Te", "Cd", "Cd", "Cd", "Te", "Te", "Te", "Cd", "Cd", "Cd", "Te", "Te", "Te", "Cd", "Cd", "Cd", "Te", "Te", "Te", "Cd", "Cd", "Cd", "Te", "Te", "Te", "Cd", "Cd", "Cd", "Te", "Te", "Te", "Cd", "Cd", "Cd", "Cd", "Te", "Cd", "Cd", "Te", "Te", "Te", "Cd", "Te", "Cd", "Te", "Te", "Hf", "Hf", "Hf", "Hf", "Hf", "Hf", "Hf", "Hf", "B", "B", "B", "B", "B", "B", "B", "B", "B", "B", "B", "B", "B", "B", "B", "B", "Hf", "Hf", "Hf", "Hf", "Hf", "Hf", "Hf", "Hf", "B", "B", "B", "B", "B", "B", "B", "B", "B", "B", "B", "B", "B", "B", "B", "B", "Hf", "Hf", "Hf", "Hf", "Hf", "Hf", "Hf", "Hf", "B", "B", "B", "B", "B", "B", "B", "B", "B", "B", "B", "B", "B", "B", "B", "B", "Hf", "Hf", "Hf", "Hf", "Hf", "Hf", "Hf", "Hf", "B", "B", "B", "B", "B", "B", "B", "B", "B", "B", "B", "B", "B", "B", "B", "B"], "cartesian_positions_angstrom": [[-12.728, 5.479, -16.771], [-9.265, 5.479, -16.737], [-2.28, 5.481, -16.754], [-9.263, 2.197, -16.738], [-5.779, 5.479, -16.723], [-12.723, 2.197, -16.748], [-2.274, 2.198, -16.739], [-5.784, 2.198, -16.714], [-14.452, 3.844, -15.876], [-14.448, 0.556, -15.872], [-11.01, 3.835, -15.85], [-7.526, 0.554, -15.824], [-7.53, 3.84, -15.819], [-11.008, 0.559, -15.851], [-4.016, 3.844, -15.82], [-4.016, 0.555, -15.816], [-14.441, 5.48, -15.056], [-11.03, 5.478, -14.996], [-4.019, 2.201, -14.981], [-7.554, 5.478, -14.942], [-10.999, 2.193, -14.97], [-7.517, 2.193, -14.921], [-14.449, 2.204, -14.953], [-4.004, 5.48, -14.922], [-2.206, 3.892, -14.082], [-2.201, 0.511, -14.077], [-9.32, 3.858, -14.055], [-9.31, 0.559, -14.05], [-5.78, 3.888, -14.052], [-5.787, 0.501, -14.042], [-12.751, 3.874, -14.039], [-12.736, 0.516, -14.027], [-3.992, 2.206, -12.446], [-11.063, 2.314, -11.898], [-10.384, 5.577, -11.794], [-0.559, 5.495, -11.978], [-14.24, 2.235, -11.864], [-8.002, 2.495, -11.725], [-6.254, 5.461, -11.61], [-11.668, 1.63, -9.142], [-2.306, 1.67, -9.391], [-4.685, -0.009, -9.409], [-7.019, 1.72, -9.186], [-9.302, 0.011, -9.209], [-0.074, -0.048, -9.151], [-0.058, 4.853, -6.912], [-9.292, 4.915, -6.935], [-4.619, 4.965, -7.018], [-11.608, 3.32, -6.902], [-6.942, 3.361, -6.894], [-2.382, 3.203, -7.004], [-11.598, 1.64, -4.639], [-6.959, 1.64, -4.639], [-2.32, 1.64, -4.639], [-9.278, 0.0, -4.639], [-4.639, 0.0, -4.639], [0.0, 0.0, -4.639], [-9.278, 4.92, -2.32], [-4.639, 4.92, -2.32], [0.0, 4.92, -2.32], [-6.959, 3.28, -2.32], [-2.32, 3.28, -2.32], [-11.598, 3.28, -2.32], [-6.959, 1.64, 0.0], [-2.32, 1.64, 0.0], [-11.598, 1.64, 0.0], [-4.639, 0.0, 0.0], [0.0, 0.0, 0.0], [-9.278, 0.0, 0.0], [-4.639, 4.92, 2.32], [0.0, 4.92, 2.32], [-9.278, 4.92, 2.32], [-2.32, 3.28, 2.32], [-11.598, 3.28, 2.32], [-6.959, 3.28, 2.32], [-2.32, 1.64, 4.639], [-11.598, 1.64, 4.639], [-6.959, 1.64, 4.639], [0.0, 0.0, 4.639], [-9.278, 0.0, 4.639], [-4.639, 0.0, 4.639], [0.069, 4.9, 6.928], [-9.133, 4.901, 6.953], [-4.6, 4.901, 6.948], [-11.487, 3.391, 6.841], [-6.861, 3.19, 6.984], [-2.262, 3.347, 6.874], [-13.823, -0.078, 9.26], [-2.216, 1.582, 9.056], [-9.073, -0.047, 9.278], [-4.591, -0.062, 9.285], [-6.823, 1.649, 9.333], [-11.468, 1.503, 8.934], [-3.406, 5.515, 11.731], [-1.355, 2.396, 11.581], [-13.194, 5.597, 12.004], [-11.446, 2.351, 11.557], [-9.256, 5.57, 12.044], [-6.04, 2.232, 12.503], [-11.194, 0.579, 14.031], [-11.188, 3.911, 14.045], [-4.195, 0.534, 14.077], [-4.202, 3.93, 14.085], [-0.723, 0.615, 14.068], [-0.716, 3.883, 14.074], [-7.777, 3.932, 14.11], [-7.781, 0.551, 14.114], [-9.454, 2.242, 14.942], [-5.982, 5.517, 14.942], [-2.5, 2.237, 14.945], [-12.934, 2.242, 14.955], [-2.44, 5.514, 14.999], [-5.97, 2.24, 15.001], [-12.906, 5.516, 15.05], [-9.483, 5.516, 15.076], [-5.972, 0.593, 15.849], [-5.974, 3.88, 15.848], [-12.918, 0.594, 15.868], [-2.472, 3.877, 15.859], [-2.472, 0.594, 15.86], [-12.916, 3.882, 15.873], [-9.471, 0.593, 15.879], [-9.466, 3.882, 15.882], [-7.724, 2.237, 16.76], [-4.21, 2.235, 16.752], [-11.194, 2.236, 16.756], [-4.215, 5.515, 16.762], [-0.741, 2.236, 16.76], [-7.717, 5.516, 16.779], [-0.734, 5.518, 16.769], [-11.193, 5.518, 16.785], [-12.923, 0.606, 17.698], [-9.454, 0.606, 17.697], [-5.962, 0.603, 17.67], [-2.476, 0.6, 17.686], [-12.924, 3.866, 17.701], [-9.454, 3.865, 17.699], [-5.962, 3.867, 17.67], [-2.476, 3.868, 17.686], [-12.922, 5.515, 18.599], [-9.451, 5.515, 18.593], [-5.96, 5.513, 18.574], [-2.476, 5.514, 18.588], [-12.923, 2.234, 18.597], [-9.451, 2.234, 18.593], [-5.959, 2.234, 18.572], [-2.477, 2.233, 18.587], [-11.186, 3.871, 19.494], [-7.699, 3.872, 19.476], [-4.22, 3.874, 19.473], [-0.743, 3.872, 19.493], [-11.185, 0.596, 19.494], [-7.701, 0.594, 19.476], [-4.218, 0.592, 19.474], [-0.743, 0.594, 19.493], [-12.924, 5.514, 20.4], [-9.442, 5.514, 20.386], [-5.957, 5.512, 20.373], [-2.479, 5.513, 20.391], [-12.924, 2.233, 20.399], [-9.44, 2.233, 20.387], [-5.956, 2.234, 20.374], [-2.482, 2.232, 20.391], [-12.922, 3.873, 21.301], [-9.441, 3.872, 21.281], [-5.956, 3.871, 21.275], [-2.48, 3.872, 21.293], [-12.923, 0.593, 21.301], [-9.44, 0.593, 21.282], [-5.956, 0.592, 21.276], [-2.479, 0.592, 21.293], [-11.181, 2.234, 22.196], [-7.693, 2.233, 22.176], [-4.22, 2.231, 22.188], [-0.743, 2.232, 22.21], [-11.18, 5.512, 22.196], [-7.693, 5.512, 22.174], [-4.22, 5.511, 22.188], [-0.744, 5.512, 22.209], [-12.921, 3.872, 23.106], [-9.432, 3.872, 23.076], [-5.958, 3.871, 23.076], [-2.487, 3.872, 23.099], [-12.919, 0.593, 23.103], [-9.429, 0.592, 23.075], [-5.959, 0.591, 23.076], [-2.487, 0.592, 23.098], [-12.914, 2.238, 24.007], [-9.427, 2.242, 23.97], [-5.961, 2.237, 23.974], [-2.489, 2.233, 23.999], [-12.913, 5.508, 24.005], [-9.427, 5.506, 23.967], [-5.961, 5.505, 23.974], [-2.49, 5.508, 24.001]]}}, {"contact_face": "(10-10)", "contact_strains_percent": [-1.4, -5.7], "area_angstrom2": 60.9, "formula": "B60Cd22Hf36Te27", "electron_barrier_eV": 0.05, "hole_barrier_eV": 1.19, "interface_energy_J_per_m2": 1.47, "rough_electron_barriers_at_the_semiconductors_upper_and_lower_faces_from_the_field_in_its_middle_eV": [-0.45, 0.55], "k_mesh": [4, 4, 1], "largest_force_eV_per_angstrom": 0.114, "relaxation_settled": true, "thickest_mixed_layer_angstrom": 0.0, "contact_atoms": 96, "contact_atoms_over_3.6_angstrom_from_the_semiconductors": 78, "structure_from_the_learned_potential": {"lattice_angstrom": [[0.0, 6.561, 0.0], [-9.278, 0.0, 0.0], [1.467, 3.422, 46.028]], "species": ["Hf", "Hf", "Hf", "Hf", "Hf", "Hf", "B", "B", "B", "B", "B", "B", "B", "B", "B", "B", "B", "B", "Hf", "Hf", "Hf", "Hf", "Hf", "Hf", "Te", "Te", "Te", "Cd", "Te", "Cd", "Cd", "Te", "Te", "Te", "Cd", "Cd", "Te", "Te", "Cd", "Cd", "Te", "Te", "Cd", "Cd", "Te", "Te", "Cd", "Cd", "Te", "Te", "Cd", "Cd", "Te", "Te", "Cd", "Cd", "Te", "Te", "Cd", "Cd", "Te", "Te", "Cd", "Cd", "Cd", "Cd", "Te", "Te", "Cd", "Te", "Te", "Te", "Te", "Hf", "Hf", "Hf", "Hf", "Hf", "Hf", "B", "B", "B", "B", "B", "B", "B", "B", "B", "B", "B", "B", "Hf", "Hf", "Hf", "Hf", "Hf", "Hf", "B", "B", "B", "B", "B", "B", "B", "B", "B", "B", "B", "B", "Hf", "Hf", "Hf", "Hf", "Hf", "Hf", "B", "B", "B", "B", "B", "B", "B", "B", "B", "B", "B", "B", "Hf", "Hf", "Hf", "Hf", "Hf", "Hf", "B", "B", "B", "B", "B", "B", "B", "B", "B", "B", "B", "B"], "cartesian_positions_angstrom": [[-4.637, 1.18, -19.503], [-4.637, 4.451, -19.501], [-7.733, 4.462, -19.494], [-7.733, 1.168, -19.493], [-1.54, 4.462, -19.494], [-1.541, 1.168, -19.493], [0.002, 2.813, -18.578], [-3.084, 6.095, -18.57], [-6.19, 6.094, -18.568], [-6.185, 2.815, -18.568], [-3.088, 2.815, -18.568], [0.002, 6.093, -18.509], [-4.637, 6.097, -17.794], [-7.745, 2.817, -17.758], [-1.529, 2.817, -17.757], [-4.637, 2.816, -17.666], [-1.552, 6.097, -17.659], [-7.722, 6.098, -17.658], [-6.178, 1.186, -16.726], [-3.094, 1.185, -16.727], [-6.178, 4.45, -16.721], [-3.095, 4.451, -16.721], [0.002, 4.424, -16.653], [0.002, 1.195, -16.637], [-4.633, 6.112, -14.797], [-7.385, 2.799, -14.578], [-1.888, 2.798, -14.577], [0.007, 6.087, -14.118], [-4.641, 4.921, -11.574], [-2.324, 3.391, -11.53], [-6.959, 3.392, -11.524], [-0.002, 5.024, -11.5], [-6.934, 1.626, -9.321], [-2.346, 1.629, -9.322], [-4.637, 6.472, -9.254], [0.001, 0.076, -9.146], [-4.637, 4.898, -6.92], [0.002, 4.888, -6.94], [-2.327, 3.253, -6.976], [-6.944, 3.253, -6.976], [-2.32, 1.64, -4.639], [-6.959, 1.64, -4.639], [0.0, 0.0, -4.639], [-4.639, 0.0, -4.639], [0.0, 4.92, -2.32], [-4.639, 4.92, -2.32], [-6.959, 3.28, -2.32], [-2.32, 3.28, -2.32], [-6.959, 1.64, 0.0], [-2.32, 1.64, 0.0], [-4.639, 0.0, 0.0], [0.0, 0.0, 0.0], [-4.639, 4.92, 2.32], [0.0, 4.92, 2.32], [-2.32, 3.28, 2.32], [-6.959, 3.28, 2.32], [-2.32, 1.64, 4.639], [-6.959, 1.64, 4.639], [0.0, 0.0, 4.639], [-4.639, 0.0, 4.639], [-0.065, 4.885, 6.952], [-4.622, 4.831, 6.9], [-7.004, 3.311, 6.937], [-2.322, 3.136, 7.047], [-4.479, 0.387, 8.64], [-0.171, 0.424, 8.754], [-2.365, 1.858, 9.576], [-6.948, 1.621, 9.261], [-7.15, 2.376, 11.968], [-0.346, 2.985, 12.957], [-1.99, 6.229, 13.393], [-7.439, 6.207, 13.341], [-4.704, 2.95, 13.35], [-9.361, 1.272, 15.335], [-9.359, 4.638, 15.343], [-3.19, 4.598, 15.455], [-3.195, 1.32, 15.451], [-6.237, 1.319, 15.453], [-6.232, 4.588, 15.452], [-4.718, 6.236, 16.413], [-7.798, 2.953, 16.39], [-1.636, 2.954, 16.403], [-1.611, 6.237, 16.517], [-7.823, 6.235, 16.503], [-4.713, 2.955, 16.536], [-9.356, 2.953, 17.234], [-3.168, 6.236, 17.302], [-6.266, 6.234, 17.302], [-6.27, 2.952, 17.317], [-9.357, 6.235, 17.32], [-3.162, 2.954, 17.324], [-7.813, 4.589, 18.232], [-7.813, 1.321, 18.233], [-4.717, 4.604, 18.25], [-4.717, 1.307, 18.25], [-1.62, 4.591, 18.235], [-1.619, 1.32, 18.235], [-9.354, 2.954, 19.184], [-9.354, 6.235, 19.201], [-3.165, 2.954, 19.198], [-3.169, 6.235, 19.199], [-6.268, 2.954, 19.197], [-6.264, 6.234, 19.197], [-1.62, 2.955, 20.09], [-1.623, 6.235, 20.09], [-4.717, 2.955, 20.09], [-4.717, 6.235, 20.098], [-7.812, 2.955, 20.09], [-7.809, 6.235, 20.089], [-3.169, 1.316, 21.01], [-3.169, 4.596, 21.01], [-6.264, 1.316, 21.01], [-6.264, 4.596, 21.01], [-9.355, 1.316, 21.008], [-9.355, 4.596, 21.008], [-1.621, 2.955, 21.934], [-1.623, 6.235, 21.934], [-4.716, 2.955, 21.933], [-4.716, 6.235, 21.936], [-7.81, 2.955, 21.934], [-7.808, 6.235, 21.934], [-3.17, 2.955, 22.839], [-3.17, 6.236, 22.838], [-6.265, 2.955, 22.838], [-6.263, 6.236, 22.84], [-9.354, 2.955, 22.838], [-9.355, 6.236, 22.839], [-4.717, 1.317, 23.759], [-4.717, 4.596, 23.759], [-7.809, 1.316, 23.76], [-7.809, 4.597, 23.76], [-1.622, 1.317, 23.759], [-1.622, 4.596, 23.759], [-3.17, 2.955, 24.683], [-3.17, 6.236, 24.676], [-6.265, 2.955, 24.681], [-6.263, 6.236, 24.683], [-9.353, 2.955, 24.681], [-9.355, 6.236, 24.683], [-4.721, 2.956, 25.574], [-4.717, 6.236, 25.576], [-7.809, 2.956, 25.586], [-7.809, 6.236, 25.575], [-1.619, 2.956, 25.573], [-1.623, 6.236, 25.576]]}, "structure_relaxed_in_r2scan": {"lattice_angstrom": [[0.0, 6.561, 0.0], [-9.278, 0.0, 0.0], [1.464, 3.418, 46.049]], "species": ["Hf", "Hf", "Hf", "Hf", "Hf", "Hf", "B", "B", "B", "B", "B", "B", "B", "B", "B", "B", "B", "B", "Hf", "Hf", "Hf", "Hf", "Hf", "Hf", "Te", "Te", "Te", "Cd", "Te", "Cd", "Cd", "Te", "Te", "Te", "Cd", "Cd", "Te", "Te", "Cd", "Cd", "Te", "Te", "Cd", "Cd", "Te", "Te", "Cd", "Cd", "Te", "Te", "Cd", "Cd", "Te", "Te", "Cd", "Cd", "Te", "Te", "Cd", "Cd", "Te", "Te", "Cd", "Cd", "Cd", "Cd", "Te", "Te", "Cd", "Te", "Te", "Te", "Te", "Hf", "Hf", "Hf", "Hf", "Hf", "Hf", "B", "B", "B", "B", "B", "B", "B", "B", "B", "B", "B", "B", "Hf", "Hf", "Hf", "Hf", "Hf", "Hf", "B", "B", "B", "B", "B", "B", "B", "B", "B", "B", "B", "B", "Hf", "Hf", "Hf", "Hf", "Hf", "Hf", "B", "B", "B", "B", "B", "B", "B", "B", "B", "B", "B", "B", "Hf", "Hf", "Hf", "Hf", "Hf", "Hf", "B", "B", "B", "B", "B", "B", "B", "B", "B", "B", "B", "B"], "cartesian_positions_angstrom": [[-4.636, 1.179, -19.505], [-4.636, 4.457, -19.506], [-7.732, 4.461, -19.49], [-7.731, 1.174, -19.489], [-1.54, 4.46, -19.49], [-1.541, 1.175, -19.489], [0.003, 2.816, -18.578], [-3.086, 6.097, -18.57], [-6.186, 6.097, -18.57], [-6.187, 2.821, -18.566], [-3.085, 2.821, -18.564], [0.003, 6.097, -18.519], [-4.634, 6.096, -17.769], [-7.744, 2.817, -17.727], [-1.528, 2.817, -17.726], [-4.636, 2.82, -17.672], [-1.549, 6.097, -17.651], [-7.722, 6.097, -17.651], [-6.18, 1.184, -16.742], [-3.094, 1.182, -16.743], [-6.18, 4.459, -16.728], [-3.093, 4.461, -16.729], [0.003, 4.418, -16.674], [0.002, 1.202, -16.662], [-4.639, 6.157, -14.741], [-7.386, 2.802, -14.561], [-1.892, 2.802, -14.562], [0.0, 6.063, -14.107], [-4.64, 4.869, -11.506], [-2.311, 3.361, -11.624], [-6.971, 3.364, -11.62], [-0.002, 5.015, -11.469], [-6.937, 1.624, -9.326], [-2.341, 1.625, -9.327], [-4.638, 6.481, -9.252], [-0.0, 0.074, -9.151], [-4.638, 4.895, -6.895], [0.001, 4.888, -6.918], [-2.329, 3.257, -7.016], [-6.948, 3.257, -7.016], [-2.32, 1.64, -4.639], [-6.959, 1.64, -4.639], [0.0, 0.0, -4.639], [-4.639, 0.0, -4.639], [0.0, 4.92, -2.32], [-4.639, 4.92, -2.32], [-6.959, 3.28, -2.32], [-2.32, 3.28, -2.32], [-6.959, 1.64, 0.0], [-2.32, 1.64, 0.0], [-4.639, 0.0, 0.0], [0.0, 0.0, 0.0], [-4.639, 4.92, 2.32], [0.0, 4.92, 2.32], [-2.32, 3.28, 2.32], [-6.959, 3.28, 2.32], [-2.32, 1.64, 4.639], [-6.959, 1.64, 4.639], [0.0, 0.0, 4.639], [-4.639, 0.0, 4.639], [-0.054, 4.878, 6.944], [-4.605, 4.846, 6.91], [-6.982, 3.301, 6.968], [-2.32, 3.122, 7.074], [-4.46, 0.352, 8.739], [-0.126, 0.375, 8.815], [-2.324, 1.832, 9.583], [-6.919, 1.604, 9.249], [-7.133, 2.386, 12.026], [-0.327, 3.017, 12.893], [-2.012, 6.238, 13.354], [-7.403, 6.22, 13.308], [-4.699, 2.961, 13.334], [-9.37, 1.272, 15.332], [-9.37, 4.65, 15.344], [-3.183, 4.608, 15.466], [-3.189, 1.316, 15.462], [-6.245, 1.319, 15.461], [-6.242, 4.587, 15.459], [-4.721, 6.237, 16.41], [-7.799, 2.957, 16.38], [-1.64, 2.959, 16.387], [-1.619, 6.239, 16.479], [-7.827, 6.235, 16.463], [-4.718, 2.959, 16.497], [-9.357, 2.957, 17.227], [-3.166, 6.239, 17.301], [-6.275, 6.236, 17.291], [-6.268, 2.957, 17.305], [-9.359, 6.238, 17.308], [-3.171, 2.958, 17.308], [-7.819, 4.593, 18.222], [-7.819, 1.319, 18.221], [-4.719, 4.6, 18.243], [-4.719, 1.314, 18.242], [-1.619, 4.594, 18.226], [-1.62, 1.322, 18.224], [-9.357, 2.956, 19.173], [-9.358, 6.237, 19.185], [-3.166, 2.957, 19.182], [-3.171, 6.237, 19.186], [-6.273, 2.956, 19.181], [-6.269, 6.237, 19.181], [-1.623, 2.957, 20.078], [-1.624, 6.238, 20.078], [-4.718, 2.957, 20.081], [-4.72, 6.237, 20.086], [-7.814, 2.956, 20.078], [-7.813, 6.237, 20.077], [-3.172, 1.317, 21.007], [-3.172, 4.597, 21.007], [-6.266, 1.316, 21.005], [-6.266, 4.597, 21.005], [-9.357, 1.317, 21.003], [-9.358, 4.596, 21.003], [-1.625, 2.956, 21.939], [-1.625, 6.237, 21.939], [-4.719, 2.956, 21.939], [-4.72, 6.237, 21.939], [-7.812, 2.956, 21.937], [-7.812, 6.237, 21.941], [-3.172, 2.956, 22.84], [-3.171, 6.237, 22.84], [-6.266, 2.957, 22.841], [-6.266, 6.237, 22.842], [-9.356, 2.957, 22.842], [-9.357, 6.237, 22.84], [-4.72, 1.316, 23.775], [-4.72, 4.596, 23.776], [-7.811, 1.317, 23.776], [-7.811, 4.596, 23.777], [-1.624, 1.317, 23.775], [-1.624, 4.596, 23.775], [-3.173, 2.956, 24.701], [-3.172, 6.237, 24.697], [-6.267, 2.956, 24.701], [-6.266, 6.236, 24.701], [-9.355, 2.956, 24.7], [-9.357, 6.236, 24.702], [-4.726, 2.956, 25.596], [-4.72, 6.237, 25.598], [-7.811, 2.956, 25.606], [-7.811, 6.237, 25.596], [-1.618, 2.956, 25.594], [-1.624, 6.237, 25.599]]}}, {"contact_face": "(0001)", "contact_strains_percent": [1.9, -4.4], "area_angstrom2": 91.3, "formula": "B88Cd39Hf55Te41", "electron_barrier_eV": -0.4, "hole_barrier_eV": 1.65, "interface_energy_J_per_m2": 2.06, "k_mesh": [4, 2, 1], "largest_force_eV_per_angstrom": 0.115, "relaxation_settled": true, "thickest_mixed_layer_angstrom": 0.0, "contact_atoms": 143, "contact_atoms_over_3.6_angstrom_from_the_semiconductors": 121, "structure_from_the_learned_potential": {"lattice_angstrom": [[4.639, 6.561, 0.0], [-9.278, 6.561, 0.0], [2.527, -4.208, 47.211]], "species": ["B", "B", "B", "B", "B", "B", "B", "B", "B", "B", "B", "B", "B", "B", "B", "B", "B", "B", "B", "B", "B", "B", "Hf", "Hf", "Hf", "Hf", "Hf", "Hf", "Hf", "Hf", "Hf", "Hf", "Hf", "Te", "Te", "Te", "Te", "Cd", "Cd", "Cd", "Cd", "Te", "Te", "Te", "Cd", "Cd", "Te", "Te", "Cd", "Te", "Cd", "Cd", "Te", "Te", "Te", "Cd", "Cd", "Cd", "Te", "Te", "Te", "Cd", "Cd", "Cd", "Te", "Te", "Te", "Cd", "Cd", "Cd", "Te", "Te", "Te", "Cd", "Cd", "Cd", "Te", "Te", "Te", "Cd", "Cd", "Cd", "Te", "Te", "Te", "Cd", "Cd", "Cd", "Te", "Te", "Te", "Cd", "Cd", "Cd", "Cd", "Cd", "Te", "Cd", "Te", "Te", "Cd", "Cd", "Te", "Te", "Te", "Cd", "Cd", "Cd", "Cd", "Te", "Te", "Te", "Te", "Hf", "Hf", "Hf", "Hf", "Hf", "Hf", "Hf", "Hf", "Hf", "Hf", "Hf", "B", "B", "B", "B", "B", "B", "B", "B", "B", "B", "B", "B", "B", "B", "B", "B", "B", "B", "B", "B", "B", "B", "Hf", "Hf", "Hf", "Hf", "Hf", "Hf", "Hf", "Hf", "Hf", "Hf", "Hf", "B", "B", "B", "B", "B", "B", "B", "B", "B", "B", "B", "B", "B", "B", "B", "B", "B", "B", "B", "B", "B", "B", "Hf", "Hf", "Hf", "Hf", "Hf", "Hf", "Hf", "Hf", "Hf", "Hf", "Hf", "B", "B", "B", "B", "B", "B", "B", "B", "B", "B", "B", "B", "B", "B", "B", "B", "B", "B", "B", "B", "B", "B", "Hf", "Hf", "Hf", "Hf", "Hf", "Hf", "Hf", "Hf", "Hf", "Hf", "Hf"], "cartesian_positions_angstrom": [[-3.14, 5.55, -18.384], [-4.406, 4.363, -18.382], [-4.841, 12.722, -18.381], [-1.474, 4.965, -18.38], [-8.21, 7.331, -18.378], [-4.42, 10.909, -18.378], [-5.699, 9.736, -18.375], [-6.1, 4.944, -18.374], [-0.21, 6.148, -18.371], [-6.529, 6.743, -18.376], [1.898, 3.762, -18.372], [1.476, 5.564, -18.368], [-5.263, 7.93, -18.369], [2.752, 6.748, -18.364], [-3.573, 7.355, -18.367], [-1.044, 3.16, -18.363], [0.635, 2.579, -18.363], [-2.734, 10.322, -18.362], [0.652, 9.123, -18.357], [-2.306, 1.98, -18.354], [-0.629, 7.946, -18.353], [-2.31, 8.532, -18.349], [-4.824, 6.121, -16.726], [3.19, 4.954, -16.702], [-6.953, 8.523, -16.688], [0.204, 4.393, -16.678], [-7.81, 5.56, -16.684], [-1.024, 9.745, -16.664], [-4.017, 9.144, -16.65], [1.053, 7.337, -16.653], [-2.727, 3.783, -16.65], [-0.616, 1.362, -16.643], [-1.885, 6.723, -16.62], [1.905, 3.678, -14.454], [-6.356, 6.79, -14.431], [-2.368, 8.709, -14.339], [-2.307, 1.98, -14.304], [-3.825, 5.008, -14.217], [-4.807, 12.52, -14.214], [-0.465, 5.892, -14.163], [-2.329, 9.915, -11.612], [-4.616, 11.595, -11.58], [-4.542, 4.781, -11.523], [-0.197, 5.062, -11.487], [-2.262, 3.13, -11.449], [2.228, 3.617, -11.412], [-6.94, 8.25, -9.371], [-2.375, 8.286, -9.314], [-4.62, 6.599, -9.287], [2.326, 8.097, -9.196], [-9.208, 6.588, -9.182], [-0.103, 6.646, -9.125], [-4.648, 4.946, -6.994], [-4.637, 11.465, -6.948], [-0.012, 4.89, -6.945], [-2.313, 9.859, -6.913], [-6.954, 9.82, -6.953], [-2.347, 3.292, -6.922], [-2.32, 8.201, -4.639], [-6.959, 8.201, -4.639], [-2.32, 1.64, -4.639], [-4.639, 6.561, -4.639], [-9.278, 6.561, -4.639], [0.0, 6.561, -4.639], [-4.639, 4.92, -2.32], [-4.639, 11.481, -2.32], [0.0, 4.92, -2.32], [-2.32, 9.841, -2.32], [-6.959, 9.841, -2.32], [-2.32, 3.28, -2.32], [-2.32, 8.201, 0.0], [-6.959, 8.201, 0.0], [-2.32, 1.64, 0.0], [-4.639, 6.561, 0.0], [-9.278, 6.561, 0.0], [0.0, 6.561, 0.0], [-4.639, 4.92, 2.32], [-4.639, 11.481, 2.32], [0.0, 4.92, 2.32], [-2.32, 9.841, 2.32], [-6.959, 9.841, 2.32], [-2.32, 3.28, 2.32], [-2.32, 8.201, 4.639], [-6.959, 8.201, 4.639], [-2.32, 1.64, 4.639], [-4.639, 6.561, 4.639], [-9.278, 6.561, 4.639], [0.0, 6.561, 4.639], [-4.65, 4.89, 6.945], [-4.645, 11.506, 6.995], [0.006, 4.902, 6.946], [-2.346, 9.851, 6.926], [-6.947, 9.854, 6.92], [-2.312, 3.26, 6.954], [-4.745, 6.642, 9.131], [0.069, 6.584, 9.183], [-2.313, 8.093, 9.196], [-9.25, 6.593, 9.296], [-7.009, 8.288, 9.324], [-2.296, 1.681, 9.36], [-2.4, 3.62, 11.389], [-2.253, 9.678, 11.457], [-4.829, 5.049, 11.488], [-4.528, 11.334, 11.528], [0.029, 5.031, 11.581], [2.32, 3.355, 11.631], [-5.084, 5.875, 14.169], [-0.181, 5.945, 14.219], [-3.804, 11.562, 14.226], [-2.312, 8.511, 14.309], [-7.023, 8.693, 14.341], [2.912, 6.75, 14.434], [-2.731, 3.645, 14.449], [-6.536, 6.688, 16.622], [-0.627, 7.886, 16.655], [-2.737, 10.308, 16.659], [0.614, 2.547, 16.661], [-3.597, 7.302, 16.661], [-5.673, 9.71, 16.673], [-4.443, 4.354, 16.682], [1.46, 5.526, 16.689], [-2.326, 1.927, 16.69], [-1.459, 4.921, 16.708], [-4.834, 12.648, 16.736], [-6.957, 8.497, 18.355], [-5.276, 7.91, 18.358], [-2.314, 8.505, 18.361], [-3.995, 9.088, 18.363], [1.897, 3.727, 18.368], [0.628, 9.104, 18.369], [-1.051, 9.685, 18.37], [-8.22, 7.32, 18.373], [-1.895, 6.712, 18.372], [-3.171, 5.528, 18.374], [-0.633, 1.335, 18.376], [-2.749, 3.727, 18.377], [-4.857, 6.112, 18.376], [2.74, 6.708, 18.382], [-1.068, 3.14, 18.381], [3.17, 4.909, 18.381], [0.211, 4.314, 18.385], [-6.12, 4.93, 18.384], [1.06, 7.296, 18.386], [-0.21, 6.126, 18.388], [-4.414, 10.889, 18.388], [-7.787, 5.515, 18.39], [-4.846, 12.676, 20.113], [-5.691, 9.689, 20.104], [-6.533, 6.717, 20.112], [-2.32, 1.94, 20.111], [1.479, 5.516, 20.114], [0.636, 2.535, 20.106], [-4.428, 4.327, 20.111], [-0.634, 7.907, 20.109], [-1.478, 4.923, 20.111], [-2.736, 10.286, 20.114], [-3.584, 7.312, 20.103], [-4.427, 10.89, 21.859], [-5.27, 7.909, 21.859], [-6.114, 4.928, 21.86], [2.742, 6.716, 21.861], [1.899, 3.732, 21.859], [-8.223, 7.313, 21.86], [0.633, 9.102, 21.86], [-0.211, 6.12, 21.86], [-1.054, 3.137, 21.859], [-2.319, 8.504, 21.861], [-3.163, 5.524, 21.859], [-3.158, 12.074, 21.86], [-4.001, 9.092, 21.86], [-4.844, 6.111, 21.859], [-0.628, 1.339, 21.86], [3.169, 4.916, 21.86], [-6.954, 8.496, 21.86], [-2.737, 3.724, 21.861], [1.058, 7.303, 21.86], [0.215, 4.32, 21.86], [-1.049, 9.688, 21.861], [-1.894, 6.707, 21.859], [-4.846, 12.676, 23.61], [-5.69, 9.694, 23.61], [-6.533, 6.713, 23.608], [-2.316, 1.941, 23.609], [1.48, 5.519, 23.609], [0.636, 2.538, 23.611], [-4.425, 4.327, 23.61], [-0.629, 7.905, 23.61], [-1.473, 4.923, 23.608], [-2.738, 10.291, 23.609], [-3.582, 7.309, 23.61], [-4.426, 10.891, 25.357], [-5.27, 7.911, 25.358], [-6.113, 4.927, 25.357], [2.744, 6.715, 25.358], [1.901, 3.735, 25.358], [-8.221, 7.314, 25.357], [0.635, 9.102, 25.357], [-0.208, 6.119, 25.358], [-1.052, 3.138, 25.357], [-2.318, 8.506, 25.358], [-3.161, 5.523, 25.358], [-3.156, 12.075, 25.357], [-4.001, 9.094, 25.359], [-4.844, 6.111, 25.358], [-0.626, 1.339, 25.358], [3.17, 4.918, 25.358], [-6.951, 8.498, 25.359], [-2.735, 3.726, 25.358], [1.062, 7.302, 25.358], [0.218, 4.322, 25.358], [-1.049, 9.69, 25.358], [-1.892, 6.706, 25.359], [-4.842, 12.674, 27.107], [-5.689, 9.7, 27.117], [-6.534, 6.714, 27.109], [-2.312, 1.942, 27.107], [1.482, 5.516, 27.117], [0.639, 2.543, 27.108], [-4.426, 4.328, 27.11], [-0.627, 7.904, 27.106], [-1.469, 4.922, 27.114], [-2.739, 10.294, 27.112], [-3.584, 7.31, 27.11]]}, "structure_relaxed_in_r2scan": {"lattice_angstrom": [[4.639, 6.561, 0.0], [-9.278, 6.561, 0.0], [2.524, -4.216, 47.257]], "species": ["B", "B", "B", "B", "B", "B", "B", "B", "B", "B", "B", "B", "B", "B", "B", "B", "B", "B", "B", "B", "B", "B", "Hf", "Hf", "Hf", "Hf", "Hf", "Hf", "Hf", "Hf", "Hf", "Hf", "Hf", "Te", "Te", "Te", "Te", "Cd", "Cd", "Cd", "Cd", "Te", "Te", "Te", "Cd", "Cd", "Te", "Te", "Cd", "Te", "Cd", "Cd", "Te", "Te", "Te", "Cd", "Cd", "Cd", "Te", "Te", "Te", "Cd", "Cd", "Cd", "Te", "Te", "Te", "Cd", "Cd", "Cd", "Te", "Te", "Te", "Cd", "Cd", "Cd", "Te", "Te", "Te", "Cd", "Cd", "Cd", "Te", "Te", "Te", "Cd", "Cd", "Cd", "Te", "Te", "Te", "Cd", "Cd", "Cd", "Cd", "Cd", "Te", "Cd", "Te", "Te", "Cd", "Cd", "Te", "Te", "Te", "Cd", "Cd", "Cd", "Cd", "Te", "Te", "Te", "Te", "Hf", "Hf", "Hf", "Hf", "Hf", "Hf", "Hf", "Hf", "Hf", "Hf", "Hf", "B", "B", "B", "B", "B", "B", "B", "B", "B", "B", "B", "B", "B", "B", "B", "B", "B", "B", "B", "B", "B", "B", "Hf", "Hf", "Hf", "Hf", "Hf", "Hf", "Hf", "Hf", "Hf", "Hf", "Hf", "B", "B", "B", "B", "B", "B", "B", "B", "B", "B", "B", "B", "B", "B", "B", "B", "B", "B", "B", "B", "B", "B", "Hf", "Hf", "Hf", "Hf", "Hf", "Hf", "Hf", "Hf", "Hf", "Hf", "Hf", "B", "B", "B", "B", "B", "B", "B", "B", "B", "B", "B", "B", "B", "B", "B", "B", "B", "B", "B", "B", "B", "B", "Hf", "Hf", "Hf", "Hf", "Hf", "Hf", "Hf", "Hf", "Hf", "Hf", "Hf"], "cartesian_positions_angstrom": [[-3.146, 5.566, -18.376], [-4.414, 4.371, -18.382], [-4.842, 12.728, -18.385], [-1.469, 4.97, -18.371], [-8.21, 7.35, -18.379], [-4.418, 10.925, -18.392], [-5.691, 9.743, -18.386], [-6.1, 4.953, -18.382], [-0.206, 6.161, -18.371], [-6.529, 6.755, -18.386], [1.904, 3.774, -18.378], [1.479, 5.575, -18.368], [-5.258, 7.95, -18.378], [2.752, 6.761, -18.366], [-3.576, 7.364, -18.363], [-1.038, 3.171, -18.36], [0.639, 2.58, -18.362], [-2.732, 10.33, -18.374], [0.646, 9.138, -18.364], [-2.306, 1.982, -18.356], [-0.628, 7.952, -18.358], [-2.311, 8.548, -18.355], [-4.855, 6.138, -16.715], [3.198, 4.963, -16.7], [-6.932, 8.543, -16.684], [0.226, 4.397, -16.669], [-7.809, 5.564, -16.698], [-1.03, 9.736, -16.632], [-3.999, 9.174, -16.632], [1.041, 7.36, -16.639], [-2.734, 3.781, -16.67], [-0.63, 1.377, -16.62], [-1.889, 6.74, -16.628], [1.849, 3.667, -14.433], [-6.386, 6.789, -14.413], [-2.414, 8.666, -14.298], [-2.298, 1.967, -14.286], [-3.718, 5.048, -14.261], [-4.751, 12.382, -14.228], [-0.481, 5.967, -14.198], [-2.299, 9.903, -11.661], [-4.6, 11.562, -11.529], [-4.534, 4.803, -11.534], [-0.179, 5.084, -11.476], [-2.251, 3.152, -11.498], [2.231, 3.634, -11.448], [-6.936, 8.241, -9.373], [-2.363, 8.284, -9.293], [-4.608, 6.578, -9.328], [2.325, 8.111, -9.197], [-9.217, 6.584, -9.198], [-0.1, 6.631, -9.137], [-4.645, 4.954, -6.976], [-4.641, 11.47, -6.924], [0.0, 4.889, -6.918], [-2.313, 9.861, -6.946], [-6.949, 9.805, -6.999], [-2.344, 3.294, -6.959], [-2.32, 8.201, -4.639], [-6.959, 8.201, -4.639], [-2.32, 1.64, -4.639], [-4.639, 6.561, -4.639], [-9.278, 6.561, -4.639], [0.0, 6.561, -4.639], [-4.639, 4.92, -2.32], [-4.639, 11.481, -2.32], [0.0, 4.92, -2.32], [-2.32, 9.841, -2.32], [-6.959, 9.841, -2.32], [-2.32, 3.28, -2.32], [-2.32, 8.201, 0.0], [-6.959, 8.201, 0.0], [-2.32, 1.64, 0.0], [-4.639, 6.561, 0.0], [-9.278, 6.561, 0.0], [0.0, 6.561, 0.0], [-4.639, 4.92, 2.32], [-4.639, 11.481, 2.32], [0.0, 4.92, 2.32], [-2.32, 9.841, 2.32], [-6.959, 9.841, 2.32], [-2.32, 3.28, 2.32], [-2.32, 8.201, 4.639], [-6.959, 8.201, 4.639], [-2.32, 1.64, 4.639], [-4.639, 6.561, 4.639], [-9.278, 6.561, 4.639], [0.0, 6.561, 4.639], [-4.638, 4.886, 6.916], [-4.643, 11.512, 6.974], [0.0, 4.905, 6.921], [-2.342, 9.853, 6.959], [-6.949, 9.858, 6.948], [-2.309, 3.242, 6.999], [-4.738, 6.627, 9.135], [0.06, 6.577, 9.195], [-2.313, 8.104, 9.193], [-9.241, 6.571, 9.328], [-7.0, 8.281, 9.295], [-2.294, 1.668, 9.368], [-2.404, 3.624, 11.435], [-2.245, 9.697, 11.5], [-4.814, 5.071, 11.466], [-4.526, 11.351, 11.529], [0.042, 4.99, 11.523], [2.347, 3.335, 11.667], [-5.109, 5.952, 14.186], [-0.125, 5.801, 14.222], [-3.688, 11.606, 14.25], [-2.301, 8.497, 14.277], [-7.073, 8.628, 14.285], [2.888, 6.743, 14.402], [-2.793, 3.629, 14.42], [-6.536, 6.7, 16.613], [-0.636, 7.896, 16.611], [-2.744, 10.302, 16.66], [0.631, 2.574, 16.625], [-3.606, 7.318, 16.63], [-5.676, 9.695, 16.619], [-4.422, 4.357, 16.656], [1.461, 5.524, 16.689], [-2.303, 1.94, 16.67], [-1.45, 4.922, 16.689], [-4.863, 12.657, 16.703], [-6.958, 8.508, 18.342], [-5.275, 7.911, 18.345], [-2.314, 8.502, 18.344], [-4.001, 9.097, 18.352], [1.899, 3.729, 18.362], [0.631, 9.1, 18.35], [-1.047, 9.692, 18.347], [-8.223, 7.324, 18.35], [-1.895, 6.72, 18.353], [-3.168, 5.534, 18.356], [-0.627, 1.348, 18.364], [-2.744, 3.733, 18.365], [-4.853, 6.12, 18.358], [2.741, 6.715, 18.373], [-1.061, 3.142, 18.373], [3.17, 4.912, 18.368], [0.213, 4.323, 18.38], [-6.116, 4.929, 18.358], [1.06, 7.31, 18.366], [-0.211, 6.126, 18.372], [-4.422, 10.891, 18.37], [-7.793, 5.526, 18.363], [-4.846, 12.68, 20.116], [-5.69, 9.692, 20.111], [-6.535, 6.717, 20.11], [-2.319, 1.944, 20.114], [1.477, 5.526, 20.12], [0.638, 2.539, 20.115], [-4.427, 4.331, 20.112], [-0.633, 7.91, 20.112], [-1.476, 4.926, 20.117], [-2.737, 10.292, 20.11], [-3.585, 7.317, 20.11], [-4.427, 10.892, 21.864], [-5.271, 7.911, 21.863], [-6.116, 4.93, 21.862], [2.742, 6.717, 21.867], [1.898, 3.735, 21.865], [-8.223, 7.314, 21.866], [0.632, 9.104, 21.863], [-0.211, 6.122, 21.865], [-1.054, 3.139, 21.864], [-2.32, 8.507, 21.862], [-3.164, 5.525, 21.864], [-3.158, 12.081, 21.862], [-4.002, 9.099, 21.863], [-4.846, 6.118, 21.86], [-0.628, 1.345, 21.866], [3.169, 4.923, 21.866], [-6.953, 8.502, 21.864], [-2.737, 3.73, 21.866], [1.059, 7.309, 21.865], [0.215, 4.326, 21.867], [-1.05, 9.696, 21.863], [-1.894, 6.714, 21.863], [-4.846, 12.679, 23.618], [-5.69, 9.696, 23.621], [-6.533, 6.714, 23.623], [-2.316, 1.943, 23.624], [1.478, 5.523, 23.622], [0.637, 2.538, 23.62], [-4.427, 4.331, 23.616], [-0.631, 7.91, 23.619], [-1.473, 4.926, 23.622], [-2.739, 10.295, 23.622], [-3.582, 7.312, 23.619], [-4.428, 10.892, 25.378], [-5.272, 7.911, 25.377], [-6.115, 4.929, 25.378], [2.743, 6.716, 25.377], [1.899, 3.735, 25.377], [-8.223, 7.314, 25.38], [0.633, 9.103, 25.374], [-0.21, 6.121, 25.377], [-1.052, 3.138, 25.374], [-2.319, 8.508, 25.376], [-3.163, 5.525, 25.377], [-3.158, 12.081, 25.377], [-4.002, 9.1, 25.377], [-4.845, 6.116, 25.375], [-0.626, 1.344, 25.378], [3.169, 4.923, 25.378], [-6.954, 8.503, 25.379], [-2.736, 3.73, 25.376], [1.06, 7.309, 25.375], [0.216, 4.327, 25.377], [-1.05, 9.695, 25.375], [-1.893, 6.713, 25.374], [-4.845, 12.677, 27.132], [-5.692, 9.702, 27.132], [-6.535, 6.716, 27.13], [-2.314, 1.944, 27.126], [1.48, 5.517, 27.129], [0.636, 2.541, 27.131], [-4.426, 4.33, 27.128], [-0.631, 7.911, 27.122], [-1.47, 4.924, 27.125], [-2.741, 10.295, 27.13], [-3.584, 7.31, 27.125]]}}, {"contact_face": "(0001)", "contact_strains_percent": [1.9, -4.4], "area_angstrom2": 91.3, "formula": "B88Cd33Hf55Te36", "electron_barrier_eV": -0.39, "hole_barrier_eV": 1.63, "interface_energy_J_per_m2": 2.01, "rough_electron_barriers_at_the_semiconductors_upper_and_lower_faces_from_the_field_in_its_middle_eV": [-0.27, -0.52], "k_mesh": [4, 2, 1], "largest_force_eV_per_angstrom": 0.105, "relaxation_settled": true, "thickest_mixed_layer_angstrom": 0.0, "contact_atoms": 143, "contact_atoms_over_3.6_angstrom_from_the_semiconductors": 121, "structure_from_the_learned_potential": {"lattice_angstrom": [[4.639, 6.561, 0.0], [-9.278, 6.561, 0.0], [-3.983, 3.67, 42.604]], "species": ["B", "B", "B", "B", "B", "B", "B", "B", "B", "B", "B", "B", "B", "B", "B", "B", "B", "B", "B", "B", "B", "B", "Hf", "Hf", "Hf", "Hf", "Hf", "Hf", "Hf", "Hf", "Hf", "Hf", "Hf", "Te", "Te", "Te", "Te", "Te", "Cd", "Cd", "Cd", "Te", "Te", "Te", "Cd", "Cd", "Cd", "Te", "Te", "Te", "Cd", "Cd", "Cd", "Te", "Te", "Te", "Cd", "Cd", "Cd", "Te", "Te", "Te", "Cd", "Cd", "Cd", "Te", "Te", "Te", "Cd", "Cd", "Cd", "Te", "Te", "Te", "Cd", "Cd", "Cd", "Te", "Te", "Te", "Cd", "Cd", "Cd", "Te", "Te", "Te", "Cd", "Cd", "Cd", "Cd", "Cd", "Te", "Te", "Cd", "Te", "Cd", "Cd", "Cd", "Te", "Te", "Te", "Te", "Hf", "Hf", "Hf", "Hf", "Hf", "Hf", "Hf", "Hf", "Hf", "Hf", "Hf", "B", "B", "B", "B", "B", "B", "B", "B", "B", "B", "B", "B", "B", "B", "B", "B", "B", "B", "B", "B", "B", "B", "Hf", "Hf", "Hf", "Hf", "Hf", "Hf", "Hf", "Hf", "Hf", "Hf", "Hf", "B", "B", "B", "B", "B", "B", "B", "B", "B", "B", "B", "B", "B", "B", "B", "B", "B", "B", "B", "B", "B", "B", "Hf", "Hf", "Hf", "Hf", "Hf", "Hf", "Hf", "Hf", "Hf", "Hf", "Hf", "B", "B", "B", "B", "B", "B", "B", "B", "B", "B", "B", "B", "B", "B", "B", "B", "B", "B", "B", "B", "B", "B", "Hf", "Hf", "Hf", "Hf", "Hf", "Hf", "Hf", "Hf", "Hf", "Hf", "Hf"], "cartesian_positions_angstrom": [[-2.887, 3.056, -16.186], [-1.766, 1.658, -16.188], [-5.554, 8.794, -16.161], [2.612, 3.641, -16.162], [-2.192, 4.646, -16.165], [0.08, 1.859, -16.167], [-0.331, 4.838, -16.166], [-8.094, 7.01, -16.154], [-0.762, 7.805, -16.152], [0.775, 3.45, -16.16], [-6.247, 7.194, -16.151], [-0.086, 9.407, -16.153], [-3.724, 8.994, -16.147], [-2.615, 7.599, -16.143], [2.189, 6.619, -16.154], [0.364, 6.416, -16.151], [-3.311, 6.018, -16.137], [-5.144, 5.816, -16.132], [-3.037, 10.595, -16.132], [3.3, 5.232, -16.136], [-5.841, 4.235, -16.124], [-4.15, 11.988, -16.123], [-7.354, 8.597, -14.52], [-1.084, 3.248, -14.531], [1.086, 8.038, -14.5], [-1.908, 9.193, -14.469], [-1.453, 6.224, -14.45], [-4.859, 10.357, -14.44], [3.999, 6.873, -14.451], [-3.99, 4.415, -14.41], [-4.443, 7.423, -14.405], [1.48, 5.01, -14.401], [-6.987, 5.636, -14.366], [0.582, 3.045, -12.255], [0.419, 6.579, -12.206], [-1.181, 10.624, -12.125], [-3.084, 6.038, -12.15], [-4.716, 12.033, -12.084], [-6.265, 7.606, -11.987], [-2.577, 2.767, -11.988], [-3.639, 9.051, -11.912], [-2.452, 8.406, -9.274], [-2.268, 1.857, -9.319], [-6.867, 8.004, -9.246], [-0.062, 0.068, -9.301], [-0.035, 6.917, -9.231], [-4.5, 6.672, -8.648], [-4.613, 4.709, -6.78], [-4.724, 11.531, -7.026], [0.046, 5.039, -7.101], [-2.446, 9.897, -6.866], [-6.987, 9.842, -6.954], [-2.158, 3.307, -6.877], [-2.32, 8.201, -4.639], [-6.959, 8.201, -4.639], [-2.32, 1.64, -4.639], [-4.639, 6.561, -4.639], [-9.278, 6.561, -4.639], [0.0, 6.561, -4.639], [-4.639, 4.92, -2.32], [-4.639, 11.481, -2.32], [0.0, 4.92, -2.32], [-2.32, 9.841, -2.32], [-6.959, 9.841, -2.32], [-2.32, 3.28, -2.32], [-2.32, 8.201, 0.0], [-6.959, 8.201, 0.0], [-2.32, 1.64, 0.0], [-4.639, 6.561, 0.0], [-9.278, 6.561, 0.0], [0.0, 6.561, 0.0], [-4.639, 4.92, 2.32], [-4.639, 11.481, 2.32], [0.0, 4.92, 2.32], [-2.32, 9.841, 2.32], [-6.959, 9.841, 2.32], [-2.32, 3.28, 2.32], [-2.32, 8.201, 4.639], [-6.959, 8.201, 4.639], [-2.32, 1.64, 4.639], [-4.639, 6.561, 4.639], [-9.278, 6.561, 4.639], [0.0, 6.561, 4.639], [-4.578, 4.922, 6.951], [-4.676, 11.505, 7.004], [-0.003, 4.881, 6.975], [-2.324, 9.94, 6.857], [-6.934, 9.825, 6.95], [-2.305, 3.271, 6.898], [-0.157, 6.709, 9.06], [-4.437, 6.678, 9.108], [-6.918, 8.007, 9.183], [2.218, 8.192, 9.214], [4.54, 6.542, 9.342], [-2.298, 8.525, 9.326], [-1.778, 9.904, 11.796], [-3.233, 2.358, 11.822], [-6.186, 8.377, 11.848], [-4.774, 11.518, 11.91], [-3.952, 5.696, 11.916], [-0.145, 5.991, 11.985], [-0.084, 2.415, 12.108], [-2.096, 5.714, 14.22], [3.402, 6.349, 14.224], [-4.639, 3.9, 14.219], [0.863, 4.487, 14.235], [-2.927, 11.659, 14.251], [-5.067, 6.926, 14.273], [-5.46, 9.875, 14.29], [0.447, 7.534, 14.293], [-7.939, 8.083, 14.343], [-2.521, 8.684, 14.361], [-1.709, 2.738, 14.368], [1.571, 6.109, 15.958], [-0.26, 5.905, 15.959], [2.685, 4.727, 15.963], [-4.761, 11.488, 15.964], [-3.924, 5.506, 15.971], [-5.745, 5.307, 15.981], [-0.954, 4.331, 15.975], [-0.539, 1.339, 15.979], [0.158, 2.931, 15.979], [-1.381, 7.286, 15.978], [-8.708, 6.502, 15.981], [-3.23, 7.083, 15.985], [-2.817, 4.137, 15.985], [-3.646, 10.092, 15.986], [-1.805, 10.286, 15.99], [-0.698, 8.892, 15.99], [1.998, 3.132, 15.992], [-6.855, 6.691, 15.998], [2.252, 7.701, 15.997], [-4.34, 8.491, 15.999], [-3.511, 2.543, 16.0], [-6.166, 8.294, 16.01], [-2.09, 5.711, 17.715], [-2.513, 8.692, 17.712], [-5.464, 9.894, 17.718], [0.863, 4.524, 17.71], [-4.625, 3.925, 17.725], [-2.938, 11.676, 17.72], [3.392, 6.31, 17.712], [0.438, 7.498, 17.717], [-5.041, 6.9, 17.725], [-7.996, 8.099, 17.718], [-1.668, 2.735, 17.715], [-2.796, 4.122, 19.467], [-3.217, 7.104, 19.469], [-6.171, 8.298, 19.468], [0.155, 2.931, 19.466], [-0.689, 8.892, 19.468], [-3.64, 10.086, 19.468], [2.685, 4.72, 19.466], [-0.267, 5.91, 19.467], [-5.751, 5.314, 19.471], [-8.703, 6.509, 19.468], [2.264, 7.701, 19.466], [-3.91, 5.513, 19.47], [-4.334, 8.495, 19.468], [1.992, 3.129, 19.466], [-0.959, 4.32, 19.466], [-1.805, 10.283, 19.469], [-4.756, 11.478, 19.469], [1.571, 6.11, 19.466], [-1.382, 7.301, 19.467], [-6.865, 6.707, 19.469], [-0.539, 1.339, 19.466], [-3.49, 2.53, 19.467], [-2.087, 5.713, 21.217], [-2.51, 8.696, 21.221], [-5.464, 9.891, 21.217], [0.863, 4.522, 21.218], [-4.618, 3.924, 21.214], [-2.933, 11.68, 21.217], [3.392, 6.312, 21.217], [0.442, 7.502, 21.216], [-5.041, 6.908, 21.216], [-7.995, 8.101, 21.218], [-1.667, 2.732, 21.218], [-2.794, 4.122, 22.967], [-3.215, 7.106, 22.964], [-6.17, 8.3, 22.965], [0.154, 2.931, 22.967], [-0.684, 8.894, 22.965], [-3.639, 10.089, 22.964], [2.687, 4.721, 22.968], [-0.263, 5.912, 22.968], [-5.745, 5.317, 22.964], [-8.701, 6.51, 22.966], [2.265, 7.702, 22.969], [-3.909, 5.514, 22.964], [-4.331, 8.499, 22.963], [1.993, 3.13, 22.966], [-0.958, 4.32, 22.969], [-1.799, 10.287, 22.964], [-4.756, 11.48, 22.966], [1.572, 6.11, 22.969], [-1.377, 7.303, 22.966], [-6.863, 6.709, 22.964], [-0.539, 1.339, 22.968], [-3.487, 2.531, 22.967], [-2.084, 5.714, 24.718], [-2.503, 8.701, 24.714], [-5.462, 9.894, 24.717], [0.865, 4.517, 24.721], [-4.613, 3.924, 24.719], [-2.933, 11.681, 24.711], [3.392, 6.314, 24.728], [0.447, 7.506, 24.725], [-5.034, 6.916, 24.708], [-8.0, 8.107, 24.717], [-1.668, 2.728, 24.727]]}, "structure_relaxed_in_r2scan": {"lattice_angstrom": [[4.639, 6.561, 0.0], [-9.278, 6.561, 0.0], [-3.987, 3.664, 42.657]], "species": ["B", "B", "B", "B", "B", "B", "B", "B", "B", "B", "B", "B", "B", "B", "B", "B", "B", "B", "B", "B", "B", "B", "Hf", "Hf", "Hf", "Hf", "Hf", "Hf", "Hf", "Hf", "Hf", "Hf", "Hf", "Te", "Te", "Te", "Te", "Te", "Cd", "Cd", "Cd", "Te", "Te", "Te", "Cd", "Cd", "Cd", "Te", "Te", "Te", "Cd", "Cd", "Cd", "Te", "Te", "Te", "Cd", "Cd", "Cd", "Te", "Te", "Te", "Cd", "Cd", "Cd", "Te", "Te", "Te", "Cd", "Cd", "Cd", "Te", "Te", "Te", "Cd", "Cd", "Cd", "Te", "Te", "Te", "Cd", "Cd", "Cd", "Te", "Te", "Te", "Cd", "Cd", "Cd", "Cd", "Cd", "Te", "Te", "Cd", "Te", "Cd", "Cd", "Cd", "Te", "Te", "Te", "Te", "Hf", "Hf", "Hf", "Hf", "Hf", "Hf", "Hf", "Hf", "Hf", "Hf", "Hf", "B", "B", "B", "B", "B", "B", "B", "B", "B", "B", "B", "B", "B", "B", "B", "B", "B", "B", "B", "B", "B", "B", "Hf", "Hf", "Hf", "Hf", "Hf", "Hf", "Hf", "Hf", "Hf", "Hf", "Hf", "B", "B", "B", "B", "B", "B", "B", "B", "B", "B", "B", "B", "B", "B", "B", "B", "B", "B", "B", "B", "B", "B", "Hf", "Hf", "Hf", "Hf", "Hf", "Hf", "Hf", "Hf", "Hf", "Hf", "Hf", "B", "B", "B", "B", "B", "B", "B", "B", "B", "B", "B", "B", "B", "B", "B", "B", "B", "B", "B", "B", "B", "B", "Hf", "Hf", "Hf", "Hf", "Hf", "Hf", "Hf", "Hf", "Hf", "Hf", "Hf"], "cartesian_positions_angstrom": [[-2.884, 3.049, -16.187], [-1.76, 1.653, -16.196], [-5.55, 8.797, -16.171], [2.61, 3.64, -16.166], [-2.182, 4.64, -16.177], [0.078, 1.849, -16.176], [-0.338, 4.833, -16.172], [-8.087, 7.01, -16.155], [-0.766, 7.806, -16.17], [0.78, 3.447, -16.178], [-6.25, 7.198, -16.162], [-0.08, 9.406, -16.161], [-3.72, 8.995, -16.161], [-2.601, 7.606, -16.161], [2.188, 6.615, -16.165], [0.366, 6.418, -16.17], [-3.305, 6.019, -16.156], [-5.134, 5.819, -16.137], [-3.029, 10.597, -16.145], [3.302, 5.231, -16.153], [-5.836, 4.231, -16.149], [-4.148, 11.984, -16.145], [-7.353, 8.606, -14.526], [-1.076, 3.226, -14.531], [1.088, 8.021, -14.498], [-1.902, 9.208, -14.454], [-1.452, 6.221, -14.47], [-4.864, 10.372, -14.445], [4.003, 6.843, -14.433], [-3.984, 4.426, -14.43], [-4.43, 7.432, -14.422], [1.466, 5.02, -14.394], [-6.974, 5.623, -14.39], [0.61, 3.04, -12.24], [0.391, 6.578, -12.19], [-1.134, 10.582, -12.113], [-3.097, 6.052, -12.147], [-4.673, 12.038, -12.053], [-6.271, 7.508, -12.037], [-2.55, 2.734, -12.023], [-3.712, 9.056, -11.954], [-2.469, 8.386, -9.258], [-2.272, 1.843, -9.299], [-6.87, 8.048, -9.241], [-0.043, 0.085, -9.327], [-0.044, 6.918, -9.26], [-4.541, 6.695, -8.621], [-4.609, 4.709, -6.761], [-4.719, 11.541, -7.002], [0.055, 5.042, -7.074], [-2.449, 9.889, -6.906], [-6.982, 9.836, -6.986], [-2.145, 3.305, -6.91], [-2.32, 8.201, -4.639], [-6.959, 8.201, -4.639], [-2.32, 1.64, -4.639], [-4.639, 6.561, -4.639], [-9.278, 6.561, -4.639], [0.0, 6.561, -4.639], [-4.639, 4.92, -2.32], [-4.639, 11.481, -2.32], [0.0, 4.92, -2.32], [-2.32, 9.841, -2.32], [-6.959, 9.841, -2.32], [-2.32, 3.28, -2.32], [-2.32, 8.201, 0.0], [-6.959, 8.201, 0.0], [-2.32, 1.64, 0.0], [-4.639, 6.561, 0.0], [-9.278, 6.561, 0.0], [0.0, 6.561, 0.0], [-4.639, 4.92, 2.32], [-4.639, 11.481, 2.32], [0.0, 4.92, 2.32], [-2.32, 9.841, 2.32], [-6.959, 9.841, 2.32], [-2.32, 3.28, 2.32], [-2.32, 8.201, 4.639], [-6.959, 8.201, 4.639], [-2.32, 1.64, 4.639], [-4.639, 6.561, 4.639], [-9.278, 6.561, 4.639], [0.0, 6.561, 4.639], [-4.589, 4.932, 6.93], [-4.685, 11.528, 6.994], [-0.009, 4.886, 6.959], [-2.342, 9.945, 6.891], [-6.928, 9.823, 6.988], [-2.318, 3.273, 6.927], [-0.182, 6.728, 9.071], [-4.436, 6.708, 9.114], [-6.936, 7.997, 9.162], [2.185, 8.209, 9.199], [4.505, 6.553, 9.421], [-2.303, 8.554, 9.334], [-1.708, 10.066, 11.788], [-3.351, 2.468, 11.821], [-6.184, 8.36, 11.857], [-4.792, 11.424, 11.849], [-3.898, 5.738, 11.886], [-0.107, 5.969, 11.955], [-0.126, 2.284, 12.08], [-2.09, 5.701, 14.21], [3.413, 6.325, 14.182], [-4.624, 3.904, 14.21], [0.853, 4.487, 14.222], [-2.931, 11.66, 14.234], [-5.054, 6.918, 14.257], [-5.453, 9.879, 14.271], [0.461, 7.517, 14.263], [-7.939, 8.096, 14.324], [-2.525, 8.696, 14.288], [-1.7, 2.709, 14.343], [1.572, 6.1, 15.948], [-0.253, 5.903, 15.95], [2.693, 4.723, 15.948], [-4.758, 11.48, 15.953], [-3.919, 5.504, 15.957], [-5.74, 5.307, 15.956], [-0.957, 4.319, 15.961], [-0.54, 1.328, 15.971], [0.163, 2.925, 15.977], [-1.385, 7.287, 15.954], [-8.696, 6.5, 15.961], [-3.215, 7.089, 15.965], [-2.801, 4.128, 15.972], [-3.633, 10.084, 15.967], [-1.807, 10.28, 15.97], [-0.698, 8.889, 15.96], [2.002, 3.128, 15.981], [-6.856, 6.689, 15.979], [2.262, 7.694, 15.978], [-4.328, 8.489, 15.974], [-3.502, 2.533, 15.978], [-6.16, 8.291, 15.987], [-2.09, 5.709, 17.715], [-2.509, 8.689, 17.724], [-5.458, 9.887, 17.725], [0.866, 4.519, 17.718], [-4.619, 3.919, 17.721], [-2.933, 11.672, 17.725], [3.4, 6.301, 17.717], [0.439, 7.493, 17.715], [-5.038, 6.897, 17.723], [-7.989, 8.093, 17.722], [-1.669, 2.723, 17.722], [-2.794, 4.118, 19.472], [-3.214, 7.099, 19.471], [-6.166, 8.295, 19.472], [0.159, 2.927, 19.474], [-0.685, 8.89, 19.469], [-3.636, 10.083, 19.473], [2.688, 4.715, 19.472], [-0.264, 5.908, 19.47], [-5.745, 5.312, 19.472], [-8.698, 6.506, 19.473], [2.266, 7.697, 19.469], [-3.911, 5.506, 19.47], [-4.335, 8.49, 19.473], [1.992, 3.122, 19.472], [-0.959, 4.315, 19.469], [-1.804, 10.279, 19.472], [-4.756, 11.474, 19.472], [1.57, 6.105, 19.47], [-1.382, 7.296, 19.473], [-6.863, 6.702, 19.473], [-0.539, 1.333, 19.473], [-3.492, 2.525, 19.47], [-2.087, 5.707, 21.228], [-2.508, 8.69, 21.227], [-5.463, 9.884, 21.23], [0.862, 4.516, 21.227], [-4.616, 3.917, 21.228], [-2.93, 11.672, 21.227], [3.395, 6.305, 21.227], [0.443, 7.497, 21.23], [-5.038, 6.902, 21.226], [-7.992, 8.094, 21.228], [-1.666, 2.726, 21.227], [-2.793, 4.118, 22.985], [-3.215, 7.102, 22.982], [-6.168, 8.296, 22.982], [0.157, 2.927, 22.987], [-0.684, 8.89, 22.984], [-3.636, 10.084, 22.983], [2.689, 4.716, 22.986], [-0.262, 5.908, 22.986], [-5.745, 5.313, 22.982], [-8.698, 6.507, 22.984], [2.268, 7.697, 22.984], [-3.912, 5.508, 22.983], [-4.333, 8.491, 22.982], [1.99, 3.123, 22.984], [-0.96, 4.314, 22.984], [-1.803, 10.282, 22.984], [-4.757, 11.475, 22.982], [1.571, 6.103, 22.988], [-1.381, 7.297, 22.986], [-6.866, 6.702, 22.982], [-0.539, 1.333, 22.988], [-3.489, 2.526, 22.987], [-2.085, 5.707, 24.733], [-2.506, 8.693, 24.734], [-5.462, 9.886, 24.737], [0.861, 4.512, 24.743], [-4.614, 3.916, 24.734], [-2.93, 11.673, 24.73], [3.392, 6.307, 24.741], [0.444, 7.499, 24.738], [-5.036, 6.904, 24.73], [-7.998, 8.098, 24.74], [-1.669, 2.724, 24.743]]}}], "notes_on_the_results": {"notes": ["in cell 2 the two interfaces together are rich in the semiconductor's anions, as the search could choose among a face's endings and add atoms; a real contact with fewer to draw on could have another barrier", "the chemical potentials given are in the middle of the range that the two crystals allow; the search could add or remove atoms at those, as if from a reservoir, and the interface energy includes what that gained; had the two crystals been their only source, with pure elements left over, the same cells would give about 3.4 J/m², or less if those elements reacted in turn", "at electron barriers under 0.12 eV the Fermi level is inside r²SCAN's own conduction band, whose electrons may hold the barrier up", "the calculated gap is 0.2 to 0.4 eV narrower than the measured one"]}, "run_times": ["structure search with the learned potential PET-MAD, 5 runs (123 to 223 atoms): 672 to 1,209 s each on 16 vCPUs (AMD EPYC, Intel Xeon).", "r²SCAN relaxation in our DFT code, 3 runs (145 to 212 atoms): 194 to 849 s each on 16 vCPUs (AMD EPYC, Intel Xeon).", "r²SCAN single point in our DFT code (195 atoms): 530 s on 60 vCPUs (AMD EPYC).", "r²SCAN single point in our DFT code (145 atoms): 435 s on 16 vCPUs (AMD EPYC).", "r²SCAN relaxation in our DFT code (223 atoms): 443 s on 60 vCPUs (AMD EPYC).", "r²SCAN single point in our DFT code, 2 runs (212 to 223 atoms): 227 to 238 s each on 60 vCPUs (AMD EPYC)."]}